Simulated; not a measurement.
{"formula": "SrB4O7", "space_group": "Pmn2_1", "property": "spontaneous polarisation and its reversal", "method": {"name": "r²SCAN, by the Berry phase along a path from a relaxed non-polar structure, at 0 K", "program": "The DFT code, with our own scripts for that structure, the path, the branch and the barrier", "known_error": "No measurement tests this route's polarisation, but those of 22 ferroelectric phases were typically 28% from the measured ones in our tests."}, "notes": ["The polarisation by this route is the change from the reference, a non-polar structure halfway to the reversed crystal, on the one branch that the Berry phase follows over 7 points of a path from there to the crystal, which are interpolated and not relaxed. It is the charge that this route carries, and one that moves other atoms, or turns whole molecules, can give another size or the opposite sign.", "The reference was relaxed with its symmetry held, and is given with its own axes, origin and order of sites.", "The reference is the top of the path. Another route could be easier.", "The ideal field comes from the path's steepest slope of the energy against the polarisation, with the whole crystal turning over at once. Real crystals switch at far lower fields, by moving the walls between domains, if they don't break down first.", "The remaining notes are on the crystal's structure and ground state.", "The gap in r²SCAN is typically 20 to 30% too narrow, by our tests."], "caution": "Some of these results are doubtful; see the notes after them.", "values": {"spontaneous_polarisation_μC_per_cm2": null, "switching_barrier_upper_bound_meV_per_atom": 166, "polar_well_depth_upper_bound_meV_per_atom": 98.7, "ideal_switching_field_upper_bound_MV_per_cm": 442, "polarisation_by_this_route_μC_per_cm2": 25.5, "its_components_along_the_axes_μC_per_cm2": {"c": 25.5}, "quanta_between_branches_μC_per_cm2": {"c": 33.8}, "shifts_along_the_polarisation_Å": {"Sr": 0.18, "B1": 0.05, "B2": 0.16, "O1": 0.5, "O2": -0.29, "O3": 0.36, "O4": -0.32}, "reference_band_gap_eV": 4.4, "reference_energy_above_the_crystal_meV_per_atom": 166, "reference_structure": {"space_group": "Pmmn", "origin_choice": 2, "cell": {"a": 4.655, "b": 10.989, "c": 5.1}, "sites": [["Sr", "2a", 0.25, 0.25, 0.0213], ["B", "4e", 0.25, 0.0065, 0.7199], ["B", "4e", 0.25, 0.6261, 0.3455], ["O", "2b", 0.25, 0.75, 0.2534], ["O", "4e", 0.25, 0.6129, 0.6322], ["O", "8g", 0.0053, 0.0693, 0.7726]]}}, "structure": {"cell": {"a": 10.719, "b": 4.429, "c": 4.238}, "sites": [["Sr", "2a", 0, 0.2115, 0], ["B", "4b", 0.1217, 0.674, 0.4704], ["B", "4b", 0.249, 0.8218, 0.9952], ["O", "2a", 0, 0.7723, 0.5761], ["O", "4b", 0.1355, 0.7264, 0.1342], ["O", "4b", 0.1414, 0.357, 0.5418], ["O", "4b", 0.2223, 0.868, 0.6381]], "relaxed_in": "r²SCAN", "starting_structure": "a measured one from the Crystallography Open Database"}, "ground_state": {"method": "r²SCAN", "program": "dft", "energy_above_hull_meV_per_atom": 0, "magnetic_order": "none"}, "notes_on_the_results": {"notes": ["The polarisation is given as this route's and not as the crystal's, since the route breaks covalent bonds of B and O, and so doesn't show that a field could reverse the crystal.", "The shifts of the crystal's sites run from the reference to the crystal, and are measured from the mean of the O atoms. The largest shift in any direction is 0.86 Å, of Sr.", "The path has a gap at every point that was calculated.", "Another reference, in space group Pmmn, lies 98.7 meV per atom above the crystal, so the polar well is at most that deep. Its unrelaxed path's barrier is 181 meV per atom. By that route the polarisation would be 109 μC/cm² along −c, since other atoms end in other places, and so more or less charge is carried across the crystal.", "Of four possible references that were found, DFT was given only the two that a learned potential, PET-OMat, chose after relaxing each itself. No value here is the potential's."]}, "run_times": {"this_property": ["The learned potential PET-OMat, screening of polarisation-switching paths (24 atoms, 4 paths): 35 s on 4 vCPUs (AMD EPYC).", "r²SCAN relaxation, 6 runs (24 atoms): from 8 s (168 k-points, 2 steps) to 48 s (48 k-points, 5 steps) on 16 vCPUs, summing to 2.6 min.", "r²SCAN single point with band energies, 3 runs (24 atoms, 48 k-points): from 5 s (bands at 80 k-points) to 8 s (bands at 34 k-points) on 16 vCPUs, summing to 19 s.", "r²SCAN single point with band energies, 3 runs (24 atoms, 48 k-points): from 10 s to 15 s (both of those: bands at 4 k-points) on 4 vCPUs (Intel Xeon), summing to 38 s.", "r²SCAN single point with Berry-phase polarisation, 20 runs (24 atoms, 108 k-points): 36 s to 1.9 min each on 4 vCPUs, summing to 26 min.", "Together these used 2.6 vCPU-hours."]}}